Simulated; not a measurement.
{"formula": "Ca2GeBr6", "space_group": "P-31m", "property": "relaxed structure and formation energy", "method": {"name": "r²SCAN+rVV10", "program": "dft", "known_error": "On layered crystals in our tests, it missed measured formation enthalpies by 0.08 eV per atom and volumes by 1.9% on average. Its competing phases and elements may have used any of our builds. Put on one zero, their energies agreed within 0.13 meV per atom in nine of ten, but about one magnetic run in fifty ended in another state."}, "notes": ["A learned potential took the relaxation's first steps, and DFT finished it. No distortion of lower symmetry was looked for, except any that an order of spins or orbitals brings, so the crystal may be unstable against one.", "The hull is built from a list of measured and predicted phases of these elements, in the same method. Most of those were relaxed by a learned potential and then loosely by DFT, which in a few left the potential's cell as it was.", "The formation energy is relative to fcc Ca, diamond Ge and solid Br₂.", "Our list of phases has no other structure of this formula, so none was compared.", "The gap of a halide in r²SCAN+rVV10 is typically 25 to 35% too narrow, by our tests."], "structure": {"cell": {"a": 7.189, "c": 6.266}, "sites": [["Ca", "2c", "1/3", "2/3", 0], ["Ge", "1a", 0, 0, 0], ["Br", "6k", 0.3263, 0, 0.2505]], "relaxed_in": "r²SCAN+rVV10", "before_relaxation": {"source": "a calculated one from the Alexandria database", "space_group": "P-31m", "cell": {"a": 7.318, "c": 6.897}, "sites": [["Ca", "2c", "1/3", "2/3", 0], ["Ge", "1a", 0, 0, 0], ["Br", "6k", 0.3261, 0, 0.2271]]}}, "values": {"formation_energy_eV_per_atom": -1.714, "energy_above_hull_meV_per_atom": 6, "cohesive_energy_eV_per_atom": 3.65, "band_gap_eV": 3.68, "gap_is_direct": true, "least_direct_gap_eV": 3.68, "density_g_per_cm3": 3.74, "volume_Å3_per_atom": 31.16, "magnetic_order": "none", "dimensions_of_bonding": 2, "is_polar": false, "nearest_neighbours_Å": {"Ge–Br": 2.82, "Ca–Br": 2.89}, "neighbours": {"Ca": "6 Br at 2.89 Å [CaBr₆ octahedron, angles 86 to 93°]", "Ge": "6 Br at 2.82 Å [GeBr₆ octahedron]", "Br": "1 Ge at 2.82 Å and 2 Ca at 2.89 Å"}, "lowest_mixture_of_other_formulas": [{"formula": "CaBr2", "space_group": "R-3m", "share_of_atoms": 0.667, "formation_energy_eV_per_atom": -2.298, "structure_is_from": "Alexandria"}, {"formula": "GeBr2", "space_group": "P2_1/c", "share_of_atoms": 0.333, "formation_energy_eV_per_atom": -0.563, "structure_is_from": "the Materials Project"}], "energy_above_that_mixture_meV_per_atom": 6}, "notes_on_the_results": {"notes": ["Through its 6 Br, Ca shares edges with 3 Ca and 3 Ge. Through its 6 Br, Ge shares edges with 6 Ca.", "The strongest bonds, judged by their lengths, form layers, and the shortest contact between those is Br–Br at 3.91 Å.", "The CaBr₂ in the mixture lies 7 meV per atom below a measured form, which is in space group Pnnm (COD 4031227).", "No moments survive from a start with parallel spins.", "The band gap is direct, at A."]}, "run_times": {"relaxation_and_ground_state": ["The learned potential PET-MAD, first guess at the structure, which DFT may not use (9 atoms): 12 s on 4 vCPUs (AMD EPYC).", "r²SCAN+rVV10 single point (9 atoms, 4×4×4 k-mesh, spin-polarised): 13 s on 4 vCPUs (AMD EPYC).", "r²SCAN+rVV10 relaxation, 2 runs (9 atoms, 4×4×4 k-mesh): 6 s (2 steps) and 29 s (6 steps) on 4 vCPUs (Intel Xeon).", "r²SCAN+rVV10 relaxation (9 atoms, 150 k-points, 2 steps): 5 s on 16 vCPUs (Intel Xeon).", "r²SCAN+rVV10 single point with band energies, 2 runs (9 atoms, 4×4×4 k-mesh): 8 s (bands at 11 k-points) and 14 s (bands at 48 k-points) on 4 vCPUs (Intel Xeon).", "Together these used 6.8 vCPU-minutes."]}}